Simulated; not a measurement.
{"formula": "SrCaLa2Pt", "space_group": "P4/mmm", "property": "electric field gradients and quadrupole couplings", "method": {"name": "r²SCAN", "program": "dft", "known_error": "These runs use's own PAW data, which differ from the ground state's."}, "notes": ["The gradients are for atoms at rest. Vzz is the tensor's principal value of largest size. A coupling is the size of eQVzz/h, for the isotope's tabulated quadrupole moment Q (Stone, IAEA, INDC(NDS)-0833, 2021).", "Spin–orbit coupling is left out, which can move the gradients at and beside Pt. In our tests it moved some heavy elements' by next to nothing, and Bi's in Bi₂Se₃ by over half.", "We haven't compared a gradient at Pt with measurement, so the known error doesn't cover it."], "caution": "Some of these results are doubtful; see the notes after them.", "structure": {"cell": {"a": 5.745, "c": 5.956}, "sites": [["Sr", "1a", 0, 0, 0], ["Ca", "1c", 0.5, 0.5, 0], ["La", "2e", 0, 0.5, 0.5], ["Pt", "1d", 0.5, 0.5, 0.5]], "relaxed_in": "r²SCAN", "starting_structure": "a calculated one from the Alexandria database"}, "values": {"sites": {"Sr": {"Vzz_1e21_V_per_m2": -0.76, "asymmetry": 0.0, "isotope": "87Sr", "quadrupole_coupling_size_MHz": 5.62, "highest_NQR_line_MHz": 0.937}, "Ca": {"Vzz_1e21_V_per_m2": -6.23, "asymmetry": 0.0, "isotope": "43Ca", "quadrupole_coupling_size_MHz": 6.14, "highest_NQR_line_MHz": 1.32}, "La": {"Vzz_1e21_V_per_m2": -9.25, "asymmetry": 0.27, "isotope": "139La", "quadrupole_coupling_size_MHz": 46.1, "highest_NQR_line_MHz": 9.8}, "Pt": {"Vzz_1e21_V_per_m2": -43.2, "asymmetry": 0.0, "Vzz_axis": "along c (towards a neighbouring Ca)"}}}, "ground_state": {"method": "r²SCAN", "program": "dft", "energy_above_hull_meV_per_atom": 82, "magnetic_order": null}, "notes_on_the_results": {"notes": ["By Löwdin's projections in the DFT code, Pt's d orbitals hold 8.96 electrons, and dxy + dx²−y² − (dxz + dyz)/2 − dz² is −0.13, with z along the axis of Vzz. These counts move charge from anions to cations, so they compare only between sites with like neighbours, and to about 0.03 electron. A positive imbalance makes Vzz more positive, but uneven p orbitals, which aren't counted, often outweigh it.", "The gradient at Pt is what is left of large parts that cancel.", "At Sr, Ca and La, a coarser mesh of k-points may change the gradient by up to a quarter, or by 0.04 × 10²¹ V/m² where it is small."]}, "run_times": {"this_property": ["r²SCAN single point with electric field gradients (5 atoms, 2,016 k-points): 43 s on 4 vCPUs (Intel Xeon).", "r²SCAN single point with electric field gradients on a coarser k-mesh as a check (5 atoms, 896 k-points): 19 s on 4 vCPUs (Intel Xeon).", "r²SCAN single point (5 atoms, 432 k-points): 18 s on 4 vCPUs (Intel Xeon).", "Together these used 5.3 vCPU-minutes."]}}